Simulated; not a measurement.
{"formula": "Pd14CuAs", "space_group": "Amm2", "property": "Bader charges", "method": {"name": "r²SCAN, with Bader's analysis of the density", "program": "our DFT code", "known_error": "In our tests on over 100 crystals, our DFT code's and VASP's mean charges of an element differed by 0.01 e in the median, and by about 0.3 e at most, in perchlorates, where our DFT code's match a calculation with all the electrons."}, "notes": ["Sites are numbered by element in the order of the structure's list, and are given only where an element's atoms differ by 0.05 e or more.", "A Bader charge is not an oxidation state: in a salt it's usually smaller, and in an alloy it also counts how the atoms share the space.", "Our own script averages the atoms' charges, and gives any maximum of the density on a bond between two like atoms of a non-metal or metalloid to those atoms.", "Electrons between the atoms, as in an electride, count as an atom's unless the density has a maximum there."], "values": {"mean_charges_e": {"Pd": -0.04, "Cu": 0.31, "As": 0.24}, "charges_of_unlike_sites_e": {"Pd1": -0.02, "Pd2": -0.04, "Pd3": -0.02, "Pd4": -0.04, "Pd5": -0.02, "Pd6": -0.07, "Pd7": -0.05}, "mean_basin_volumes_Å3": {"Pd": 15.1, "Cu": 11.0, "As": 14.2}}, "structure": {"cell": {"a": 8.952, "b": 5.727, "c": 9.24}, "sites": [["Pd", "2a", 0, 0, 0], ["Pd", "2a", 0, 0, 0.4946], ["Pd", "4c", 0.2436, 0, 0.6803], ["Pd", "4c", 0.248, 0, 0.1899], ["Pd", "4d", 0, 0.2485, 0.7505], ["Pd", "4e", 0.5, 0.2466, 0.6506], ["Pd", "8f", 0.268, 0.2431, 0.9346], ["Cu", "2b", 0.5, 0, 0.3917], ["As", "2b", 0.5, 0, 0.8846]], "relaxed_in": "r²SCAN", "starting_structure": "a calculated one from the Alexandria database"}, "ground_state": {"method": "r²SCAN", "program": "our DFT code", "energy_above_hull_meV_per_atom": 51, "magnetic_order": "none"}, "run_times": {"this_property": ["Our DFT code, r²SCAN single point with Bader charges (16 atoms, 1,008 k-points): 82 s on 16 vCPUs (AMD EPYC)."]}}